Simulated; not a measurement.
{"formula": "CaCO3", "space_group": "Pnma", "property": "the electronic and static permittivities, Born charges and optical vibrations at Γ", "method": {"name": "the dielectric response, starting from the crystal as relaxed in r²SCAN+D3", "program": "our DFT code", "run_in": "r²SCAN+D3", "as_run": ["Our DFT code calculated the response to a field and the vibrations at Γ by perturbation theory in r²SCAN+D3, for the relaxed crystal."], "by_quantity": ["birefringence: r²SCAN+D3, of the electrons alone, at long wavelengths; in size", "refractive index: r²SCAN+D3, of the electrons alone, at long wavelengths"], "in_general": "Perturbation theory gives the electronic permittivity and, except in most magnets, the Born charges. Where it can't take the ground state's functional, another stands in. Harmonic vibrations give the ions' part. Against measurements, r²SCAN's electronic permittivity was typically 5% off (HSE06's 2%), at worst 31% high or 66% low, and the top frequency 3%. Across 120 crystals, r²SCAN's static permittivity was typically 4% off below 20, and 21% above. Our DFT code gives the electrons' response and force constants. A repeat uses VASP. Our own scripts take slopes where runs give only forces or Berry phases, impose symmetry and sum rules, find the modes, and apply Gonze and Lee's formulas."}, "notes": ["Our DFT code calculated the response to a field and the vibrations at Γ by perturbation theory in r²SCAN+D3, for the relaxed crystal."], "values": {"electronic_permittivity": 2.78, "static_permittivity": 8.7, "refractive_index": 1.666, "birefringence": 0.16, "lowest_optical_vibration_at_Γ_in_cm⁻¹": 104, "highest_vibration_at_Γ_without_the_longitudinal_shift_in_cm⁻¹": 1595, "highest_vibration_at_Γ_with_the_longitudinal_shift_in_cm⁻¹": 1606}, "structure": {"cell": {"a": 5.657, "b": 4.941, "c": 7.91}, "sites": [["Ca", "4c", 0.24, 0.25, 0.0848], ["C", "4c", 0.0878, 0.25, 0.7372], ["O", "4c", 0.099, 0.25, 0.5759], ["O", "8d", 0.0893, 0.0253, 0.8194]], "relaxed_in": "r²SCAN+D3", "starting_structure": "a measured one from the Crystallography Open Database"}, "notes_on_the_results": {"notes": ["Electronic permittivity ε∞, with the ions held: 2.43 along a, 2.95 along b and 2.95 along c, with a mean of 2.78. Well below the gap and above the vibrations, the mean gives a refractive index of 1.666, and the birefringence is 0.160.", "Born charges in e, as means over directions: Ca +2.48, C +2.04 (principal values +0.46, +2.79 and +2.87), O1 −1.48 (principal values −2.29, −1.24 and −0.92), O2 −1.52 (principal values −2.33, −1.31 and −0.92).", "Static permittivity, with the ions free and the cell held: 6.67 along a, 11.5 along b and 8.03 along c, with a mean of 8.72. Of the 5.95 that the ions add to the mean, 1.68 comes from the vibration at 224 cm⁻¹ (kinetic energy 51% Ca and 44% O), 1.29 from that at 217 cm⁻¹ (60% Ca and 32% O) and 0.98 from that at 104 cm⁻¹ (90% O). The polar vibrations' mean frequency, weighted by what each adds and taken over inverse squares, is 181 cm⁻¹.", "Optical vibrations at Γ, without the longitudinal shift, run from 104 to 1595 cm⁻¹, and number 57. The lowest one's kinetic energy is 90% O, and the highest one's 71% C and 29% O. With the field that a long polar wave brings, the highest frequency in any direction is 1606 cm⁻¹."]}, "run_times": {"this_calculation": ["Our DFT code, r²SCAN+D3 DFPT Γ-point phonons, permittivity and Born charges with their ground state (20 atoms, 54 k-points): 3.5 min on 16 vCPUs (Intel Xeon)."]}}